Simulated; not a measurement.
{"formula": "Ca3Al2N4", "space_group": "C2/c", "property": "point defect", "of": {"defect": "Li on Ca's site", "site": ["Ca", "4e", 0, 0.1014, 0.25]}, "method": {"name": "r²SCAN supercell at one k-point, searched from several starting structures in PBEsol, corrected for its size, and set against HSE06's band edges", "program": "VASP 6.6.1, with our DFT code for the band edges and the permittivity, and pydefect 0.10.1 for the correction", "known_error": "Twenty-four acceptors' levels were 0.26 eV from measured ones on average, and mostly too deep, and localised holes were up to 0.8 eV too deep; formation energies were 0.5 eV off for Schottky and Frenkel pairs, nearly all in halides, and a like calculation of neutral oxygen vacancies was 0.8 eV off."}, "notes": ["The remaining notes are on the crystal's structure and ground state.", "The gap in r²SCAN is typically 20 to 30% too narrow, by our tests."], "caution": "Some of these results are doubtful; see the notes after them.", "structure": {"cell": {"a": 10.553, "b": 8.23, "c": 5.495, "beta": 92.14}, "sites": [["Ca", "4e", 0, 0.1014, 0.25], ["Ca", "8f", 0.1157, 0.362, 0.546], ["Al", "8f", 0.2047, 0.1187, 0.912], ["N", "8f", 0.1221, 0.319, 0.0194], ["N", "8f", 0.1632, 0.0734, 0.5817]], "relaxed_in": "r²SCAN", "starting_structure": "a measured one from the Crystallography Open Database"}, "values": {"host_band_gap_eV": 3.75, "stable_charges": null, "transition_levels": [{"charges": "+2/+1", "above_valence_band_eV": null, "below_conduction_band_eV": null}, {"charges": "+1/0", "above_valence_band_eV": null, "below_conduction_band_eV": null}, {"charges": "0/-1", "above_valence_band_eV": 0.52, "below_conduction_band_eV": 3.23, "kind": "hole localised at the defect"}], "formation_energy_with_fermi_level_at_valence_band_top_eV": {"+2": 1.67, "+1": null, "0": 1.79, "-1": 2.31}, "formation_energy_with_fermi_level_in_mid_gap_eV": 0.43, "growth_for_these_energies": {"favours_the_defect": "most", "chemical_potentials_from_elements_at_0_K_eV": {"Li": -0.65, "Ca": -1.07}, "in_equilibrium_with": ["N₂ gas at 1000 K and 1 bar", "solid Ca₃Al₃N₅ from the Materials Project", "solid LiCaAlN₂ from the Materials Project"]}, "unpaired_electrons": {"+2": 1, "+1": 0, "0": 1, "-1": 0}}, "ground_state": {"method": "r²SCAN", "program": "our DFT code", "energy_above_hull_meV_per_atom": 0, "magnetic_order": "none"}, "notes_on_the_results": {"notes": ["Charges from +3 to −1 were calculated, in a supercell of 72 atoms whose images lie 9.9 Å apart. There, at one mean-value k-point, away from Γ, VASP relaxed 15 defect structures with PBEsol, and then, with r²SCAN, the best at each charge that the defect held. A relaxation stops, often at its first step in the second functional, once it is predicted to gain under 4 meV more in the first or 8 meV in the second, and that gain is counted. One that runs out of steps may have up to 50 meV left. The size correction (after Kumagai and Oba) uses a static permittivity of 15 to 20 by axis. Of two sites it is on the one that is lowest at a charge of −1, by 0.52 eV in PBEsol. Its other charges were started only there, and on another site its levels may differ.", "Aligned by the mean electrostatic potential, HSE06's valence-band top lies 0.57 eV below r²SCAN's, and its conduction-band bottom 0.23 eV above r²SCAN's, whose gap is 2.95 eV with the supercell's settings. Unless it is said below, a deep level stays put while those edges move, so its depth changes by that edge's shift.", "The charges' crossing (+2/−1) lies 0.21 eV above the valence-band top. At the level (0/−1) the hole is localised on and around one N (one with 2 Al and 3 Ca neighbours). Its energy is taken from the orbital that it empties, in the distorted cell with that orbital filled, since r²SCAN would spread it out, and moves with the valence-band top from r²SCAN to HSE06. In our tests holes that spread this far over their neighbours came out 0.2 to 0.3 eV too deep in a cell of the usual size.", "At a charge of −1, it has 4 N at 2.18 to 2.50 Å, 4 Al at 2.66 to 2.87 Å and 2 Ca at 2.99 Å, where Ca had 6 N at 2.45 to 2.57 Å, 4 Al at 2.91 to 2.93 Å and 2 Ca at 2.93 Å (of which 2 N are now 2.94 Å away), and lies 0.4 Å off the site. At a charge of +2, with one unpaired electron and 84% of the atoms' spin on two N, it has 5 N at 2.07 to 2.41 Å, 2 Al at 2.50 to 2.54 Å and 2 Ca at 2.73 to 2.93 Å, where Ca had 6 N at 2.45 to 2.57 Å, 4 Al at 2.91 to 2.93 Å and 2 Ca at 2.93 Å (of which 2 Al are now 3.25 to 3.46 Å away and 1 N is now 3.12 Å away), and lies 0.5 Å off the site, and one N atom has moved 1.1 Å towards the defect's site. At a charge of 0 the defect has the localised hole. 30% of its orbital is on one N, with 45% in all on three more N, up to 5.5 Å away. The first N's 2 bonds to Al, of 1.88 Å, change by between −0.01 and +0.02 Å, and its 3 bonds to Ca, of 2.35 to 2.51 Å, lengthen by between 0.01 and 0.08 Å. Farther out, one Li at 2.50 Å moves most, by 0.18 Å outwards.", "The following capture's numbers are only for information, and aren't settled, since the carrier is loosely trapped, and in GaN such a one's emission came out 0.8 eV too low. At a charge of 0 the defect can capture an electron from the conduction-band bottom, which frees 3.23 eV. The atoms then move, by 1.2 amu^½ Å in mass-weighted distance, and give 0.49 eV to phonons, so the emission peaks at 2.74 eV. Of that relaxation, 0.21 eV is the correction for the cell's size, mostly for the ions' polarisation beyond it. The motion and its forces are only those within the cell. By the forces that set off that motion, the phonons' mean energy is 63 meV, and so the Huang–Rhys factor is 7.8. That makes the band 0.42 eV wide at half its height in the cold, and 0.45 eV at 300 K. The two states' parabolas cross 3.8 eV up, which is the classical barrier to capture without light. Any error in HSE06's gap passes into these energies.", "The closed shell at a charge of +1 came out unstable beside a stable open one, from whose structure it wasn't started. So a lower form or spin of it may have been missed, and its energy and levels aren't settled.", "These numbers aren't settled, and are only for information. The charges that came out stable are +2, 0 and −1. With the Fermi level at the valence-band top, the formation energy came out at 2.22 eV at a charge of +1. Counted from the valence-band top, the runs put the level (+2/0) at 0.06 eV.", "N₂ is taken as no richer than at 1000 K and 1 bar, and all else is at 0 K. With the Fermi level less than 1.44 eV below the conduction-band bottom its energy is below zero, so it would form until it had pushed the Fermi level back.", "Its structure at a charge of +1 isn't described here, and may differ by bonds that are broken or made. Only the nearest neighbours are listed, so longer bonds may be left out. HSE06 often makes so wide a gap too narrow, by a few tenths of an eV or, in the widest, by over 2 eV, so levels may lie further from one edge or both than is given, and one just inside the true gap may be missed. The edges' error also passes into the formation energies of charged states, and of those with a shallow or localised carrier.", "Another form of this crystal is 5 meV per atom lower, so this one may be unstable to a distortion that this supercell can't hold."]}, "run_times": {"this_property": ["Our DFT code, r²SCAN single point (18 atoms, 48 k-points): 7 s on 4 vCPUs (AMD EPYC).", "Our DFT code, HSE06 single point with band energies (18 atoms, 50 k-points, bands at 2 k-points): 86 s on 16 vCPUs (AMD EPYC).", "Our DFT code, r²SCAN single point with band energies (18 atoms, 90 k-points, bands at 4 k-points): 13 s on 4 vCPUs (AMD EPYC).", "Our DFT code, r²SCAN DFPT Γ-point phonons, permittivity and Born charges with their ground state (18 atoms, 72 k-points, further k-points of its own for the field's response): 33 s on 16 vCPUs (AMD EPYC).", "pydefect, finite-size charge corrections, 23 runs: 2 to 3 s each on 4 vCPUs, summing to 52 s.", "Its runs, timed or not, include those on the perfect crystal, and any on an element, but not those behind its hull of competing phases."]}}